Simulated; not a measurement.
{"formula": "Nb3SeCl7", "space_group": "P3m1", "property": "relaxed structure and formation energy", "method": {"name": "r²SCAN+rVV10", "program": "dft", "known_error": "On layered crystals in our tests, it missed measured formation enthalpies by 0.08 eV per atom and volumes by 1.9% on average. Its competing phases and elements may have used any of our builds. Put on one zero, their energies agreed within 0.13 meV per atom in nine of ten, but about one magnetic run in fifty ended in another state."}, "notes": ["A learned potential took the relaxation's first steps, and DFT finished it. No distortion of lower symmetry was looked for, except any that an order of spins or orbitals brings, so the crystal may be unstable against one.", "The hull is built from a list of measured and predicted phases of these elements, in the same method. Most of those were relaxed by a learned potential and then loosely by DFT, which in a few left the potential's cell as it was.", "In our tests the cohesive energies of 22 transition metals missed by 0.4 eV per atom on average, and a compound carries its elements' errors in proportion.", "A label such as Cl1 counts that element's sites, in the structure's order.", "The formation energy is relative to bcc Nb, trigonal Se and Cl₂ molecules."], "caution": "Some of these results are doubtful; see the notes after them.", "structure": {"cell": {"a": 6.828, "c": 6.239}, "sites": [["Nb", "3d", 0.1394, 0.8606, 0], ["Se", "1a", 0, 0, 0.3031], ["Cl", "1b", "1/3", "2/3", 0.7809], ["Cl", "3d", 0.5002, 0.4998, 0.2138], ["Cl", "3d", 0.8317, 0.1683, 0.7497]], "relaxed_in": "r²SCAN+rVV10", "before_relaxation": {"source": "a calculated one, made by putting other elements into a structure from the Materials Project or the Crystallography Open Database and relaxing it with the learned potential PET-OMat", "space_group": "P3m1", "cell": {"a": 6.94, "c": 6.98}, "sites": [["Nb", "3d", 0.1392, 0.8608, 0], ["Se", "1a", 0, 0, 0.2734], ["Cl", "1b", "1/3", "2/3", 0.8051], ["Cl", "3d", 0.499, 0.501, 0.1885], ["Cl", "3d", 0.8359, 0.1641, 0.7714]]}}, "values": {"formation_energy_eV_per_atom": -1.617, "energy_above_hull_meV_per_atom": 0, "cohesive_energy_eV_per_atom": 4.54, "band_gap_eV": 0.97, "gap_is_direct": true, "least_direct_gap_eV": 0.97, "density_g_per_cm3": 3.99, "volume_Å3_per_atom": 22.9, "magnetic_order": "none", "dimensions_of_bonding": 2, "is_polar": true, "nearest_neighbours_Å": {"Nb–Cl": 2.42, "Nb–Se": 2.51}, "neighbours": {"Nb": "5 Cl (2 at 2.42, 2 at 2.53 and 1 at 2.67 Å), 1 Se at 2.51 Å and 2 Nb at 2.85 Å [NbCl₅Se octahedron, uneven bonds, angles 80 to 108°]", "Se": "3 Nb at 2.51 Å", "Cl1": "3 Nb at 2.67 Å", "Cl2": "2 Nb at 2.53 Å (103° apart)", "Cl3": "2 Nb at 2.42 Å (72° apart)"}, "lowest_mixture_of_other_formulas": [{"formula": "Nb3Cl8", "space_group": "P-3m1", "share_of_atoms": 0.75, "formation_energy_eV_per_atom": -1.655, "structure_is_from": "the Materials Project"}, {"formula": "NbSe2", "space_group": "P6_3/mmc", "share_of_atoms": 0.136, "formation_energy_eV_per_atom": -1.009, "structure_is_from": "the Materials Project"}, {"formula": "NbCl4", "space_group": "C2/m", "share_of_atoms": 0.114, "formation_energy_eV_per_atom": -1.619, "structure_is_from": "the Materials Project"}], "energy_above_that_mixture_meV_per_atom": -54}, "notes_on_the_results": {"notes": ["Through its 1 Se and 5 Cl, Nb shares edges with 4 Nb.", "The strongest bonds, judged by their lengths, form layers, and the shortest contact between those is Se–Cl at 3.42 Å.", "Another structure of this formula, one built by analogy with a form of Nb₃TeCl₇, in space group P-3m1, lies 3 meV per atom below the crystal, which counts as a tie, and has nearly the same volume.", "No lower state came from starting with parallel or opposed spins.", "The band gap is direct, at M.", "At its size, the gap in r²SCAN+rVV10 is typically 20 to 40% too narrow, by our tests, and can be under half the real one."]}, "run_times": {"relaxation_and_ground_state": ["r²SCAN+rVV10 single point, 4 runs (11 atoms): from 9 s (4×4×4 k-mesh, light settings) to 22 s (4×4×4 k-mesh, spin-polarised, light settings) on 4 vCPUs (Intel Xeon), summing to 67 s.", "r²SCAN+rVV10 relaxation, 3 runs (11 atoms): from 8 s (5×5×5 k-mesh, 2 steps) to 11 s (5×5×5 k-mesh, 7 steps) on 16 vCPUs, summing to 27 s.", "r²SCAN+rVV10 single point with band energies (11 atoms, 5×5×5 k-mesh, bands at 93 k-points): 21 s on 16 vCPUs (Intel Xeon).", "r²SCAN+rVV10 single point with band energies (11 atoms, 5×5×5 k-mesh, bands at 7 k-points): 14 s on 4 vCPUs (Intel Xeon).", "Together these used 18 vCPU-minutes."]}}